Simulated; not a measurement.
{"formula": "SiC", "crystal": "4H-SiC", "space_group": "P6_3mc", "property": "how much a point defect lowers the lattice thermal conductivity", "of": {"defect": "V on Si's site", "site": "2a (0, 0, 0)", "charge": 0, "unpaired_electrons": 1, "guest's_distance_from_that_site_in_r²SCAN_Å": 0.06, "masses_amu": {"V": 50.9, "Si": 28.1}, "1e20_per_cm3_as_percent_of_the_atoms": 0.1}, "series": ["Defects on Si's site in 4H-SiC, at a charge of 0, as scatterers of heat", "V on Si's site in 4H-SiC, at each charge, as a scatterer of heat", "V on Si's site in different crystals, at a charge of 0, as a scatterer of heat"], "method": {"programs": "VASP 6.6.1 for the forces, phono3py 4.13 for three-phonon scattering and the Boltzmann equation, FourPhonon 1.3 for four-phonon scattering, and our own scripts for the sum over the three lowest branches, isotope scattering (by Tamura's formula), relaxations, force constants and T-matrix", "steps": ["The defect's spin and starting structure were taken from a separate search of ours in VASP, among several structures. By that search's energies in r²SCAN, set against HSE06's band edges, this is its stable charge for Fermi levels from 1.47 to 2.22 eV above the valence-band top, in a gap of 3.14 eV.", "It was relaxed in r²SCAN in supercells of 72 and 256 sites, and from r²SCAN's structure in HSE06 and in PBEsol in 72, each at that method's own lattice constants, with its spin held. Since one k-point can distort a defect in the small supercell, r²SCAN relaxed it there with 3 symmetric ones, and the force that one alone then leaves was taken out of the other two methods' relaxations. Its distances and stretching constants are given for the large supercell in r²SCAN, and for the small one in the other two. ", "In each of those, force constants were calculated for the guest and its first neighbours, and for any far-moved or spin-bearing atoms and their neighbours, by moves of ±0.02 Å, with symmetry used for equivalent atoms. In r²SCAN's small supercell that was done for the nearest 18 atoms, out to about the second neighbours, and every method takes the outer ones' part from there. HSE06 and PBEsol take the change from the small supercell to the large one from r²SCAN. Further out, to about 8 Å, the change in the force constants comes from the defect's strain and the pure crystal's third-order constants.", "Each phonon's rate of scattering is the T-matrix's, which holds to all orders for one defect in an endless crystal (after Mingo and others, 2010). It's averaged over the defect's orientations, multiplied by the concentration, and added to the phonon's other rates. A rate that is given for a frequency is a weighted mean over the phonons within about 12% of it, each scaled to it as the fourth power (or within about 20% and as the square, for the pure crystal's). So near a sharp resonance it can be far from the rate at that very frequency. Mass and bonds interfere, so their separate parts don't add up to the whole. A resonance here is a frequency at which one scattering channel's phase shift rises through an odd multiple of π/2, where that channel scatters as strongly as it can. It may be sharp or very broad, and is counted only if the shift goes on by at least 0.1π before it falls back. The shifts are found with the crystal's spectrum smoothed over about 0.2% of its highest frequency, so a resonance that needs a sharper feature of that spectrum, such as a flat band's edge, isn't counted. In 200 tests on coarser grids of frequencies and wavevectors, 96% gave the same result within 3%. In the others the lowest resonance moved by up to 60%, or was found on only one grid.", "The pure crystal was relaxed in each method, at 0 K and with no thermal expansion. HSE06's was relaxed in r²SCAN with the hybrid's change in the forces and stress added, as found in a supercell of 72 atoms.", "Its harmonic force constants come from moving each atom by ±0.02 Å, in r²SCAN in a supercell of 256 atoms. HSE06's and PBEsol's are those, plus the method's own difference from r²SCAN in 72 atoms. Each supercell has one k-point, away from Γ, and a cutoff of 420 eV. The dipoles' long-range part has VASP's Born charges in PBEsol, and the electronic permittivity in r²SCAN from our DFT code. It's multiplied by 1.02 in HSE06 and 0.92 in PBEsol, as fitted to their distant force constants.", "Its third- and fourth-order constants were fitted to the forces in small, randomly shaken supercells, in r²SCAN and in PBEsol. HSE06 has no fit of its own. It takes r²SCAN's, with the third order multiplied by 1.03, the ratio of the two methods' cubic forces in one shaken supercell.", "The conductivity is the lattice's alone, with three-phonon, four-phonon and natural isotope scattering, and is a mean over directions unless one is named. Relaxation times were summed over a mesh of 3,703 wavevectors, except in the three lowest branches, which our own script summed over 6,000 distinct ones that crowd towards Γ. There the three- and four-phonon rates are interpolated, with the three-phonon ones near Γ calculated on meshes two and four times as fine. For longer waves than were calculated, both are taken to fall as the square of the frequency. What the full solution of the Boltzmann equation adds to the relaxation times' result was taken from a mesh of 1,125 wavevectors, and the tunnelling between branches was added."], "known_error": "This method missed our pass mark against measurements at 300 K. For 11 impurities that give few free carriers, r²SCAN's added thermal resistivity is typically off by a factor of 1.6, either way, where the mark was 1.5. The worst three are off by 2.5 to 3, and the conductivity itself typically by 22%. Of 21 pairs of their samples that differ clearly, 15 are in the right order. A twelfth impurity gave no result. The change in the force constants is cut off beyond the nearest atoms, in every method alike. Against r²SCAN's own forces for a frozen sound wave, on ten dopants, that put the bonds' part of the scattering off by about 10% in the middle of the acoustic band, and by a typical factor of 1.5 (2.7 at worst) at the lowest frequencies tested, either way. Against published calculations of 12 defects, r²SCAN's added resistivity is within 40% for nine. For three shallow dopants it's about two to four times smaller than theirs, which we haven't explained."}, "results": {"r²SCAN": {"mean_conductivity_at_300_K_W_per_m_K": {"pure": 412, "1e17 per cm³": 411, "1e18 per cm³": 402, "1e19 per cm³": 346, "1e20 per cm³": 209, "1e21 per cm³": 88.1}, "defects_per_cm3_that_lower_it_by": {"a tenth": 5.2e+18, "half": 1e+20}, "with_1e20_defects_per_cm3": {"fall_at_300_K_percent": 49, "added_thermal_resistivity_at_300_K_m_K_per_kW": 2.4, "conductivity_at_300_K_with_part_of_the_scattering_W_per_m_K": {"the change of mass alone": 292, "the change of the bonds alone": 263}, "other_conductivities_W_per_m_K": {"across c, at 300 K": {"pure": 438, "with_defects": 215}, "along c, at 300 K": {"pure": 360, "with_defects": 196}, "at 200 K": {"pure": 898, "with_defects": 367}, "at 400 K": {"pure": 260, "with_defects": 149}, "at 600 K": {"pure": 150, "with_defects": 99.5}, "with boundaries that limit free paths to 20 nm, at 300 K": {"pure": 32.1, "with_defects": 25.8}, "with boundaries that limit free paths to 100 nm, at 300 K": {"pure": 93.8, "with_defects": 56.0}, "with boundaries that limit free paths to 1000 nm, at 300 K": {"pure": 233, "with_defects": 104}}, "below_which_half_of_the_heat_is_carried_by_relaxation_times_at_300_K": {"frequency_THz": {"pure": 5.1}, "free_path_nm": {"pure": 700}}, "mean_scattering_rates_of_phonons_at_300_K_per_ns": {"2 THz": {"by_the_defects": 0.23, "by_their_mass_alone": 0.05, "by_their_bonds_alone": 0.16, "in_the_pure_crystal": 1.9}, "3 THz": {"by_the_defects": 1.4, "by_their_mass_alone": 0.29, "by_their_bonds_alone": 0.82, "in_the_pure_crystal": 6.6}, "4 THz": {"by_the_defects": 7.5, "by_their_mass_alone": 1.1, "by_their_bonds_alone": 2.8, "in_the_pure_crystal": 6.6}, "6 THz": {"by_the_defects": 180, "by_their_mass_alone": 11, "by_their_bonds_alone": 36, "in_the_pure_crystal": 22}, "8 THz": {"by_the_defects": 110, "by_their_mass_alone": 77, "by_their_bonds_alone": 100, "in_the_pure_crystal": 30}, "12 THz": {"by_the_defects": 65, "by_their_mass_alone": 37, "by_their_bonds_alone": 44, "in_the_pure_crystal": 100}}}, "lowest_resonance": {"frequency_THz": 5.5}, "the_guest's_neighbours": [{"to": "3 C", "distance_Å": 1.97, "stretching_constant_eV_per_Å2": 11.3}, {"to": "1 C", "distance_Å": 1.99, "stretching_constant_eV_per_Å2": 9.7}], "Si's_neighbours_in_the_pure_crystal": [{"to": "4 C", "distance_Å": 1.88, "stretching_constant_eV_per_Å2": 10.2}], "principal_stiffnesses_against_moving_that_atom_alone_eV_per_Å2": {"V": [17.2, 20.7, 27.3], "Si in the pure crystal": [25.7, 26.7, 26.7]}}, "HSE06": {"mean_conductivity_at_300_K_W_per_m_K": {"pure": 454, "1e17 per cm³": 452, "1e18 per cm³": 441, "1e19 per cm³": 372, "1e20 per cm³": 218, "1e21 per cm³": 88.1}, "defects_per_cm3_that_lower_it_by": {"a tenth": 4.4e+18, "half": 8.8e+19}, "with_1e20_defects_per_cm3": {"fall_at_300_K_percent": 52, "added_thermal_resistivity_at_300_K_m_K_per_kW": 2.4, "conductivity_at_300_K_with_part_of_the_scattering_W_per_m_K": {"the change of mass alone": 316, "the change of the bonds alone": 274}, "other_conductivities_W_per_m_K": {"across c, at 300 K": {"pure": 482, "with_defects": 224}, "along c, at 300 K": {"pure": 396, "with_defects": 206}, "at 200 K": {"pure": 973, "with_defects": 373}, "at 400 K": {"pure": 287, "with_defects": 158}, "at 600 K": {"pure": 165, "with_defects": 106}, "with boundaries that limit free paths to 20 nm, at 300 K": {"pure": 33.0, "with_defects": 26.4}, "with boundaries that limit free paths to 100 nm, at 300 K": {"pure": 98.2, "with_defects": 57.5}, "with boundaries that limit free paths to 1000 nm, at 300 K": {"pure": 251, "with_defects": 108}}, "below_which_half_of_the_heat_is_carried_by_relaxation_times_at_300_K": {"frequency_THz": {"pure": 5.1}, "free_path_nm": {"pure": 820}}, "mean_scattering_rates_of_phonons_at_300_K_per_ns": {"2 THz": {"by_the_defects": 0.26, "by_their_mass_alone": 0.05, "by_their_bonds_alone": 0.19, "in_the_pure_crystal": 1.8}, "3 THz": {"by_the_defects": 1.6, "by_their_mass_alone": 0.29, "by_their_bonds_alone": 0.99, "in_the_pure_crystal": 6.0}, "4 THz": {"by_the_defects": 7.9, "by_their_mass_alone": 1.1, "by_their_bonds_alone": 3.3, "in_the_pure_crystal": 5.9}, "6 THz": {"by_the_defects": 190, "by_their_mass_alone": 11, "by_their_bonds_alone": 37, "in_the_pure_crystal": 20}, "8 THz": {"by_the_defects": 120, "by_their_mass_alone": 75, "by_their_bonds_alone": 110, "in_the_pure_crystal": 30}, "12 THz": {"by_the_defects": 65, "by_their_mass_alone": 37, "by_their_bonds_alone": 43, "in_the_pure_crystal": 91}}}, "lowest_resonance": {"frequency_THz": 5.5}, "the_guest's_neighbours": [{"to": "1 C", "distance_Å": 1.94, "stretching_constant_eV_per_Å2": 11.9}, {"to": "2 C", "distance_Å": 1.96, "stretching_constant_eV_per_Å2": 11.2}, {"to": "1 C", "distance_Å": 1.99, "stretching_constant_eV_per_Å2": 9.7}], "Si's_neighbours_in_the_pure_crystal": [{"to": "4 C", "distance_Å": 1.88, "stretching_constant_eV_per_Å2": 10.7}], "principal_stiffnesses_against_moving_that_atom_alone_eV_per_Å2": {"V": [17.8, 21.4, 27.6], "Si in the pure crystal": [26.3, 27.4, 27.4]}}, "PBEsol": {"no_result": "Relaxed in PBEsol, in the small supercell, its highest filled level lies only 0.05 eV below the lowest empty one of that spin. Its vibrations would then mix those levels, which force constants don't describe."}}, "agreement": "At 300 K, 1e20 of these defects per cm³ lower the mean conductivity by 49% in r²SCAN and 52% in HSE06. So the methods agree closely on the added resistivity, whose largest value is 1.01 times the smallest. Beside that of the Si that it replaces, the guest's mean stiffness is 18% lower in r²SCAN and 18% lower in HSE06. In r²SCAN the changes of mass and of the bonds scatter about equally; in HSE06 the change of the bonds alone scatters more than that of mass. The lowest resonance is at 5.5 THz in r²SCAN and 5.5 THz in HSE06.", "structure": {"host": {"cell_in_Å": {"r²SCAN": {"a": 3.076, "c": 10.071}, "HSE06": {"a": 3.069, "c": 10.048}, "PBEsol": {"a": 3.079, "c": 10.08}}, "sites_in_r²SCAN": [["Si", "2a", 0.0, 0.0, 0.0], ["Si", "2b", 0.3333, 0.6667, 0.25], ["C", "2a", 0.0, 0.0, 0.1874], ["C", "2b", 0.3333, 0.6667, 0.4381]], "starting_structure": "a calculated one from the Alexandria database"}, "the_guest's_place_in_r²SCAN_as_fractions_of_the_cell": [0.004, 0.003, 0.995], "nearby_atoms_in_r²SCAN_in_Å_from_the_guest_with_x_along_a_and_y_in_the_plane_of_a_and_b": [["V", 0.0, 0.0, 0.0], ["C", 1.62, 0.93, -0.58], ["C", -1.64, 0.91, -0.61], ["C", -0.03, -1.87, -0.61], ["C", 0.01, 0.0, 1.99], ["Si", 1.54, 0.89, -2.47], ["Si", -1.57, 0.89, -2.48], ["Si", -0.01, -1.8, -2.48], ["C", -0.01, -0.01, -3.08], ["Si", -1.56, 2.66, 0.06], ["Si", 1.53, -2.68, 0.05], ["Si", 3.09, -0.01, 0.06], ["Si", 1.54, 2.68, 0.06], ["Si", -3.11, -0.01, 0.06], ["Si", -1.56, -2.69, 0.06], ["Si", -0.01, 1.78, 2.58], ["Si", 1.54, -0.9, 2.58], ["Si", -1.54, -0.89, 2.57]]}, "notes": {"on all the methods": ["These values are for this defect alone, spread at random, with no clusters or precipitates. The higher concentrations may be far more than the crystal can dissolve.", "Scattering by the defect's spin, or by its hopping between equivalent distortions, is left out.", "Spin–orbit coupling is left out.", "In r²SCAN, the added resistivity at 1e20 per cm³ changes by 2.4% without the finest mesh of wavevectors, by relaxation times, and by 3.4% if the second neighbours' own force constants come from the strain alone.", "The pure crystal's own force constants and scattering rates were calculated once beforehand, in 392 core-hours, which the runs below leave out."], "on HSE06": ["Force constants that should be equal differ from their mean by up to 1.07 eV/Å², or 4% of a host atom's stiffness, so they are rough.", "So these values are from a second study, with LMAXFOCKAE = 4 and PRECFOCK = Normal, which passes our test. The pure crystal's runs have our usual settings."]}, "run_times": ["r²SCAN relaxation in VASP, 3 runs (72 to 256 atoms): 673 to 2,780 s each on 32 vCPUs (AMD EPYC, Intel Xeon).", "r²SCAN relaxation in VASP (72 atoms): 155 s on 16 vCPUs (AMD EPYC).", "r²SCAN force constants in VASP, 5 runs (72 atoms): 570 to 2,627 s each on 16 vCPUs (AMD EPYC, Intel Xeon).", "the change in the force constants, and the supercell's stability, 5 runs: 1 to 3 s each on 4 vCPUs (AMD EPYC, Intel Xeon).", "r²SCAN force constants in VASP, 4 runs (256 atoms): 5,354 to 10,006 s each on 32 vCPUs (AMD EPYC, Intel Xeon).", "the T-matrix, and the Boltzmann equation in phono3py, 2 runs: 331 to 360 s each on 16 vCPUs (AMD EPYC).", "the scattering's phase shifts, for any resonances, 2 runs: 64 to 78 s each on 16 vCPUs (AMD EPYC, Intel Xeon).", "HSE06 relaxation in VASP, 5 runs (72 atoms): 1,062 to 7,641 s each on 16 vCPUs (AMD EPYC, Intel Xeon).", "HSE06 single point, with the orbitals' phases, in VASP (72 atoms): 2,461 s on 16 vCPUs (Intel Xeon).", "HSE06 single point, with the orbitals' phases, in VASP (72 atoms): 2,589 s on 32 vCPUs (AMD EPYC).", "HSE06 force constants in VASP, 2 runs (72 atoms): 8,932 to 16,724 s each on 32 vCPUs (AMD EPYC, Intel Xeon).", "HSE06 force constants in VASP (72 atoms): 23,439 s on 16 vCPUs (AMD EPYC).", "PBEsol relaxation in VASP (72 atoms): 460 s on 16 vCPUs (Intel Xeon)."]}